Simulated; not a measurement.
{"formula": "Fe2O3", "space_group": "Ia-3", "property": "relaxed structure and formation energy", "method": {"name": "r²SCAN+U (U = 2.5 eV on Fe)", "program": "dft", "known_error": "On oxides and halides with a U in our tests, it missed measured formation enthalpies by 0.03 eV per atom and volumes by 1% on average. Its competing phases and elements may have used any of our builds. Put on one zero, their energies agreed within 0.13 meV per atom in nine of ten, but about one magnetic run in fifty ended in another state."}, "notes": ["A learned potential took the relaxation's first steps, and DFT finished it. No distortion of lower symmetry was looked for, except any that an order of spins or orbitals brings, so the crystal may be unstable against one.", "The hull is built from a list of measured and predicted phases of these elements, in the same method. Most of those were relaxed by a learned potential and then loosely by DFT, which in a few left the potential's cell as it was.", "The energies of the metals with a U, and of O₂, F₂ and Cl₂, each have a shift that is fitted to measured formation enthalpies.", "A label such as Fe1 counts that element's sites, in the structure's order.", "The formation energy is relative to Fe's fitted energy and O₂'s fitted energy.", "A real form can lie above another if it is made at high pressure or temperature. DFT can also misrank two forms, as r²SCAN puts rutile above anatase, and hcp Co above bcc.", "Its gap is called direct or indirect in the zone of the magnetic cell, which is twice as large as the crystal's primitive cell and folds its bands.", "In our tests on oxides, the gap in r²SCAN with a U missed measured ones by 0.5 eV on average, and was about as often too wide as too narrow.", "r²SCAN+U can choose the wrong magnetic order, or give one to a crystal that really has none."], "structure": {"cell": {"a": 9.422}, "sites": [["Fe", "8a", 0, 0, 0], ["Fe", "24d", 0.284, 0, 0.25], ["O", "48e", 0.0944, 0.1424, 0.6314]], "relaxed_in": "r²SCAN+U (U = 2.5 eV on Fe)", "before_relaxation": {"source": "a calculated one from the Materials Project", "space_group": "Ia-3", "cell": {"a": 9.556}, "sites": [["Fe", "8a", 0, 0, 0], ["Fe", "24d", 0.2881, 0, 0.25], ["O", "48e", 0.0927, 0.1402, 0.6337]]}}, "values": {"formation_energy_eV_per_atom": -1.664, "energy_above_hull_meV_per_atom": 39, "band_gap_eV": 2.12, "gap_is_direct": true, "least_direct_gap_eV": 2.12, "density_g_per_cm3": 5.07, "volume_Å3_per_atom": 10.45, "magnetic_order": "antiferromagnetic", "kind_of_order_is_decided_in_this_method": true, "net_moment_μB_per_formula_unit": 0.0, "dimensions_of_bonding": 3, "is_polar": false, "nearest_neighbours_Å": {"Fe–O": 1.97}, "neighbours": {"Fe1": "6 O at 2.03 Å [FeO₆ octahedron, angles 81 to 99°]", "Fe2": "6 O (2 at 1.97, 2 at 2.04 and 2 at 2.09 Å)", "O": "4 Fe at 1.97 to 2.09 Å"}, "shortest_distances_of_other_pairs_Å": {"Fe–Fe": 3.11}, "lowest_mixture_of_other_formulas": [{"formula": "Fe5O8", "space_group": "P4_332", "share_of_atoms": 0.65, "formation_energy_eV_per_atom": -1.562, "structure_is_from": "the Materials Project"}, {"formula": "Fe3O4", "space_group": "Imma", "share_of_atoms": 0.35, "formation_energy_eV_per_atom": -1.65, "structure_is_from": "the Materials Project"}], "energy_above_that_mixture_meV_per_atom": -71}, "measured": ["Measured: band gap 1.9 eV (β).", "Measured on Fe2O3 (hexagonal, R-3c): density 5.24 g/cm³.", "Measured on Fe2O3 (hexagonal, R-3c): density 5.25 g/cm³ (298 K).", "Measured on Fe2O3 (R-3c): density 5.3 g/cm³ (native mineral).", "Measured on Fe2O3 (R-3c): formation enthalpy -824.2 kJ/mol.", "Measured on Fe2O3 (γ, spinel with vacant octahedral sites, Fd-3m): saturation moment per atom 0.495 μB (per Fe8/3O4 formula unit).", "Measured on Fe2O3 (γ): saturation moment per atom 0.46 μB (0 K).", "Measured on Fe2O3 (maghemite (γ)): saturation moment per atom 0.5 μB.", "Measured on Fe2O3 (corundum, R-3c): smallest direct gap 2.58 eV (photoelectrochemical spectral response).", "Measured on Fe2O3 (R-3c): volume 10.06 Å³/atom (diffraction).", "Measured on Fe2O3 (R-3c): volume 10.09 Å³/atom (diffraction)."], "notes_on_the_results": {"notes": ["Through its 6 O, each Fe shares edges with 6 Fe, and corners with 6 Fe (Fe–O–Fe 126°).", "The crystal lies 39 meV per atom above another structure of this formula, a measured one (COD 2101167) in space group R-3c. That structure has a formation energy of −1.703 eV per atom and 10.1 Å³ per atom, and is listed with 10 atoms in its primitive cell. On its own mesh of k-points, that structure's gap is 2.5 eV in r²SCAN+U (a full calculation may find another magnetic order, and a gap that differs by about 1 eV).", "The relaxed crystal is itself among the listed phases, one from the Materials Project, and the Materials Project or the COD lists a sample in its space group.", "In its magnetic order, a distortion strains the crystal by up to 0.6% and shifts atoms by up to 0.04 Å, which is averaged out in the structure that is given. Before that averaging, Fe1 has 6 O at 2.00 to 2.07 Å; 1/3 of Fe2 has 6 O at 1.96 to 2.09 Å, 1/3 has 6 O at 1.95 to 2.11 Å and 1/3 has 6 O (2 at 1.98, 2 at 2.03 and 2 at 2.08 Å).", "Occupations of the d shells' natural orbitals, out of 1 for each spin, with U = 2.5 eV on Fe: Fe1, majority 1.00 × 3, 0.99 × 2 and minority 0.28, 0.26, 0.09, 0.08 × 2; Fe2, majority 1.00 × 2, 0.99 × 3 and minority 0.27, 0.25, 0.12, 0.09, 0.08."]}, "run_times": {"relaxation_and_ground_state": ["The learned potential PET-OMat, first guess at the structure, which DFT may not use (40 atoms): 9 s on 4 vCPUs (AMD EPYC).", "r²SCAN+U single point, 7 runs (40 atoms): from 7 s (3×3×3 k-mesh, light settings) to 25 s (3×3×3 k-mesh, spin-polarised) on 4 vCPUs, summing to 2.0 min.", "r²SCAN+U single point, 53 runs (spin-polarised): from 6 s (40 atoms, 3×3×3 k-mesh, light settings) to 96 s (80 atoms, 54 k-points) on 16 vCPUs (AMD EPYC), summing to 16 min.", "r²SCAN+U relaxation, 4 runs (3×3×3 k-mesh, spin-polarised): from 10 s (40 atoms, 5 steps) to 81 s (80 atoms, 6 steps) on 16 vCPUs (AMD EPYC), summing to 2.6 min.", "r²SCAN+U single point with band energies, 2 runs (80 atoms, 54 k-points, spin-polarised): 2.7 min (bands at 33 k-points) and 3.8 min (bands at 49 k-points) on 16 vCPUs (AMD EPYC).", "Together these used 7.0 vCPU-hours."]}}